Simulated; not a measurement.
{"material": "amorphous SiO₂/largely crystalline HfO₂ with an oxide layer of Tm, at 3.6×10¹⁴ cations/cm²", "family": "thinner and thicker dipole layers between amorphous silica and largely crystalline hafnia", "design": {"dopant": "Tm", "codopant": null, "share": 50, "cations": 4}, "added_cations_1e14_per_cm2": {"Tm": 3.63}, "method": "Learned potentials made this structure. NEP89 quenched the two films, and PET-MAD relaxed them, and then, with every mass set to 25 u, melted the middle of the stack at 5000 K, held it at 3200 K for 4.5 ps, cooled it to 1400 K in 9 ps and then to 100 K, and relaxed it. r²SCAN in our DFT code at 500 eV (PAW, Γ point, dipole correction) then relaxed it for up to 12 steps, towards 0.12 eV/Å. Atoms tagged 0 stayed where the potentials put them, and those tagged 2 moved as one body. The undoped stacks' and crystalline oxides' values were calculated beforehand in our DFT code, with the same PAW files. A threshold shift is the vacuum step of a blank, which is the same stack with a layer of HfO₂, less this stack's. The learned potential is poor for open 4f shells, so it melted Lu in place of Tm, and only the DFT relaxation tells the two apart. There Tm is trivalent, with its 4f electrons held in the core, so their levels are left out of the gap. The blank's layer has as many cations as this one. What HSE06 adds to the blank is taken from a blank with eight. No cell was tested for whether bonds still join the silica to the hafnia.", "check_against_measurements": "At this dose the method failed its check. With La, Al and Y, mean shifts from the blank were 0.165 V off, where predicting no shift gives 0.166, though the three came out in the measured order. From the stack with no layer, which wasn't the check's zero, they were 0.05 V off. The measured values were interpolated or scaled from other doses, and the other elements and quantities are unchecked at this one. No measured shift was compared for Tm.", "limits": "There is no silicon channel, gate metal or fixed charge, and the layer was put at the interface by hand. The potentials have no explicit long-range electrostatics. PET-MAD's energies favour large dipoles more than r²SCAN's do, so it probably exaggerates differences between layers. The slab's free faces can set its gap. The melt's height is fixed by an assumed volume for each oxide, which the added thickness mostly repeats.", "note": "This is one small glass. Its step scatters from glass to glass by 0.6 to 1.2 V, depending on the layer, so only the mean of many is a prediction. A state's shares are as our DFT code divides it among the atoms, and another division would give other shares.", "caution": "Some of these results are doubtful; see the notes after them.", "zero_of_the_shifts": "The blank only adds HfO₂ to HfO₂, which should shift nothing, yet its vacuum step lies 0.21 ± 0.05 V from that of the stack with no layer, for an unknown cause. So the zero of these shifts is unsure by about that much, and those from the blank were mostly more negative than the measured ones. This layer's mean shift is negative from the blank and positive from the stack with no layer, so the calculation doesn't show which way it moves a threshold.", "threshold_shift_of_all_cells_V": {"mean": -0.012, "standard_error": 0.068, "cells": 128, "mean_from_the_stack_with_no_layer": 0.201}, "r2SCAN": {"vacuum_step_hafnia_less_silica_eV": -0.829, "slab_gap_eV": 3.817, "highest_filled_state_shares": {"O": 0.96, "Si": 0.0, "Hf": 0.04, "Tm": 0.0}, "lowest_empty_state_shares": {"O": 0.45, "Si": 0.01, "Hf": 0.52, "Tm": 0.03}, "threshold_shift_V": -0.784, "largest_force_left_eV_per_angstrom": 0.084, "dopants": {"Tm": {"effective_coordination_number": 5.29, "oxygen_bond_angstrom": 2.198, "share_of_its_oxygens_on_Si": 0.75, "share_of_its_oxygens_on_Hf": 0.35}}, "Si_O_Si_bridges": 40, "oxygens_on_one_Si": 16, "O_O_bonds": 0}, "structure_from_the_learned_potentials": {"cell_angstrom": [10.5, 10.5, 28.0], "elements": "O O O O O O Si O O O O Si O Si O O O O O O Si Si O O O Si O O Si Si O O Si O O O Si Si O O O Si O Si O Si O O O O O Si Si Si O O Si Si O Si O Si O Si O O O Si O O O Si O Hf Hf O O Hf O Hf Hf O O Hf O O Hf O O O O O Hf Hf Hf O O O O O O Hf O Hf O O O Hf O Hf O Hf Hf Hf O O Hf O O O O O O Hf O O O O O O O O Hf O O O Hf Hf O O Hf Hf O O Tm O O O Tm Tm O O Tm O", "tags": "0111001010010010101010111001010000101100101101000110011100100100110111011222112211222222211111112221222212221112211111212111122211211221212221111111111111", "positions_angstrom": [[5.513, 0.102, 5.728], [9.435, 0.881, 9.996], [1.807, 4.65, 13.523], [6.315, 7.141, 10.56], [1.048, 9.253, 6.491], [4.401, 6.578, 8.616], [4.354, 3.69, 9.94], [0.268, 1.223, 5.686], [5.686, 1.103, 13.226], [9.171, 1.807, 7.673], [7.974, 6.078, 5.558], [4.392, 1.98, 12.571], [6.774, 4.021, 6.537], [9.333, 6.546, 8.3], [7.965, 1.39, 12.038], [2.059, 8.61, 8.805], [8.82, 5.28, 15.51], [5.366, 3.629, 8.618], [9.532, 6.633, 9.921], [2.837, 3.448, 9.178], [5.186, 7.634, 9.54], [8.251, 4.642, 6.337], [4.442, 4.979, 10.902], [0.693, 10.412, 15.935], [4.141, 3.305, 13.517], [6.03, 10.327, 8.742], [4.247, 4.987, 6.574], [6.612, 0.344, 10.14], [10.263, 1.562, 8.825], [2.4, 8.57, 10.357], [8.074, 7.434, 7.745], [4.642, 2.486, 6.319], [9.298, 1.867, 6.052], [9.106, 3.44, 5.615], [2.58, 9.067, 13.592], [2.879, 0.58, 6.226], [7.294, 1.538, 13.495], [1.0, 3.196, 13.204], [4.71, 0.629, 8.201], [7.489, 8.835, 5.631], [0.268, 2.992, 9.333], [4.408, 0.924, 6.611], [1.425, 7.513, 11.076], [2.006, 10.228, 12.645], [7.22, 0.104, 7.688], [3.314, 4.534, 14.249], [5.75, 8.758, 8.504], [9.016, 5.047, 7.726], [2.831, 7.26, 6.67], [2.925, 4.154, 15.809], [2.105, 9.981, 11.032], [1.318, 0.357, 6.607], [1.547, 7.996, 7.397], [1.504, 3.558, 10.151], [1.526, 2.181, 14.307], [1.445, 2.863, 11.66], [7.268, 7.373, 6.312], [4.265, 6.544, 6.994], [8.502, 9.322, 11.01], [5.257, 3.793, 7.006], [1.049, 0.831, 8.144], [6.867, 7.969, 14.105], [5.643, 7.14, 6.352], [7.098, 10.354, 6.076], [4.579, 2.413, 11.02], [3.983, 8.128, 10.61], [0.276, 7.023, 7.68], [8.138, 0.338, 10.793], [3.993, 5.929, 14.048], [1.159, 5.107, 10.419], [8.124, 0.929, 5.414], [0.34, 6.346, 10.957], [6.332, 0.654, 16.415], [0.423, 1.74, 22.155], [0.423, 6.994, 22.153], [5.676, 2.893, 22.577], [7.728, 6.651, 17.847], [5.604, 2.516, 16.148], [9.177, 8.144, 22.578], [9.174, 9.58, 21.049], [0.338, 10.126, 17.839], [5.551, 4.59, 16.563], [2.168, 8.142, 22.579], [7.423, 6.996, 22.158], [7.423, 0.49, 20.569], [3.922, 0.49, 20.566], [2.173, 4.329, 21.056], [5.674, 8.144, 22.586], [9.174, 5.702, 22.527], [4.533, 9.009, 16.566], [9.996, 3.665, 13.61], [0.412, 5.995, 16.734], [9.175, 7.323, 16.685], [8.854, 3.307, 15.394], [6.693, 9.417, 17.108], [2.165, 9.404, 18.802], [7.427, 3.216, 20.762], [3.923, 5.742, 20.571], [0.426, 5.733, 20.574], [3.935, 1.362, 15.438], [0.425, 3.207, 20.764], [3.923, 6.992, 22.158], [5.67, 0.452, 22.523], [2.172, 9.577, 21.048], [6.999, 2.918, 14.345], [0.423, 8.457, 20.755], [2.176, 5.7, 22.528], [5.675, 4.333, 21.052], [1.924, 4.367, 18.768], [2.269, 2.15, 16.187], [7.562, 3.078, 16.95], [5.673, 9.581, 21.054], [9.177, 4.331, 21.055], [7.35, 4.78, 18.121], [6.926, 6.584, 13.219], [6.995, 7.917, 15.714], [9.796, 9.855, 14.53], [3.08, 6.692, 18.019], [2.171, 2.889, 22.584], [5.598, 4.513, 19.011], [3.924, 3.215, 20.767], [9.218, 4.236, 18.898], [1.583, 1.421, 17.946], [3.854, 8.542, 18.346], [9.541, 1.019, 18.408], [9.172, 0.45, 22.522], [3.924, 8.464, 20.769], [0.423, 0.483, 20.57], [4.051, 2.657, 17.533], [8.78, 9.389, 16.829], [7.422, 5.743, 20.574], [0.054, 3.025, 16.508], [1.122, 6.299, 18.482], [9.174, 2.892, 22.581], [5.671, 5.702, 22.526], [10.005, 6.319, 12.326], [7.424, 1.746, 22.151], [0.053, 2.667, 18.49], [7.422, 8.464, 20.767], [2.172, 0.447, 22.52], [3.922, 1.742, 22.152], [3.974, 4.601, 17.829], [10.444, 8.019, 18.177], [5.455, 8.552, 13.57], [0.077, 5.843, 14.387], [8.474, 0.974, 14.513], [8.129, 8.845, 13.552], [10.114, 7.853, 14.912], [4.91, 6.568, 12.302], [4.196, 9.892, 14.592], [0.45, 10.458, 13.038], [3.235, 0.861, 12.798], [8.174, 7.468, 11.652], [5.713, 9.175, 18.867]]}, "structure_after_r2SCAN": {"cell_angstrom": [10.5, 10.5, 28.0], "elements": "O O O O O O Si O O O O Si O Si O O O O O O Si Si O O O Si O O Si Si O O Si O O O Si Si O O O Si O Si O Si O O O O O Si Si Si O O Si Si O Si O Si O Si O O O Si O O O Si O Hf Hf O O Hf O Hf Hf O O Hf O O Hf O O O O O Hf Hf Hf O O O O O O Hf O Hf O O O Hf O Hf O Hf Hf Hf O O Hf O O O O O O Hf O O O O O O O O Hf O O O Hf Hf O O Hf Hf O O Tm O O O Tm Tm O O Tm O", "tags": "0111001010010010101010111001010000101100101101000110011100100100110111011222112211222222211111112221222212221112211111212111122211211221212221111111111111", "positions_angstrom": [[5.513, 0.102, 5.728], [9.452, 0.865, 9.992], [1.798, 4.535, 13.454], [6.3, 7.099, 10.543], [1.048, 9.253, 6.491], [4.401, 6.578, 8.616], [4.348, 3.655, 9.93], [0.268, 1.223, 5.686], [5.67, 0.995, 13.181], [9.171, 1.807, 7.673], [7.974, 6.078, 5.558], [4.391, 1.904, 12.532], [6.774, 4.021, 6.537], [9.333, 6.546, 8.3], [7.986, 1.298, 12.019], [2.059, 8.61, 8.805], [8.784, 5.167, 15.464], [5.366, 3.629, 8.618], [9.556, 6.603, 9.913], [2.837, 3.448, 9.178], [5.182, 7.635, 9.538], [8.251, 4.642, 6.337], [4.421, 4.932, 10.895], [0.657, 10.29, 15.897], [4.168, 3.206, 13.522], [6.03, 10.327, 8.742], [4.247, 4.987, 6.574], [6.621, 0.331, 10.135], [10.263, 1.562, 8.825], [2.398, 8.558, 10.352], [8.074, 7.434, 7.745], [4.642, 2.486, 6.319], [9.298, 1.867, 6.052], [9.106, 3.44, 5.615], [2.594, 8.999, 13.5], [2.879, 0.58, 6.226], [7.284, 1.427, 13.454], [0.967, 3.098, 13.137], [4.71, 0.629, 8.201], [7.489, 8.835, 5.631], [0.253, 3.012, 9.289], [4.408, 0.924, 6.611], [1.439, 7.488, 11.069], [1.981, 10.182, 12.606], [7.22, 0.104, 7.688], [3.286, 4.427, 14.214], [5.75, 8.758, 8.504], [9.016, 5.047, 7.726], [2.831, 7.26, 6.67], [2.845, 4.012, 15.745], [2.063, 9.974, 10.989], [1.318, 0.357, 6.607], [1.547, 7.996, 7.397], [1.496, 3.536, 10.124], [1.494, 2.053, 14.203], [1.417, 2.784, 11.594], [7.268, 7.373, 6.312], [4.265, 6.544, 6.994], [8.509, 9.249, 10.916], [5.257, 3.793, 7.006], [1.049, 0.831, 8.144], [6.874, 7.835, 14.05], [5.643, 7.14, 6.352], [7.098, 10.354, 6.076], [4.584, 2.369, 10.993], [3.981, 8.131, 10.605], [0.276, 7.023, 7.68], [8.158, 0.276, 10.758], [3.947, 5.835, 14.024], [1.184, 5.084, 10.416], [8.124, 0.929, 5.414], [0.362, 6.316, 10.952], [6.24, 0.505, 16.237], [0.362, 1.34, 22.021], [0.362, 6.595, 22.019], [5.615, 2.493, 22.442], [7.664, 6.475, 17.802], [5.516, 2.413, 16.037], [9.116, 7.745, 22.444], [9.113, 9.18, 20.915], [0.278, 9.986, 17.806], [5.437, 4.464, 16.467], [2.107, 7.742, 22.445], [7.362, 6.596, 22.024], [7.362, 0.091, 20.434], [3.861, 0.091, 20.432], [2.112, 3.929, 20.922], [5.612, 7.744, 22.452], [9.112, 5.302, 22.392], [4.497, 8.847, 16.448], [9.969, 3.578, 13.548], [0.364, 5.845, 16.698], [9.093, 7.18, 16.641], [8.792, 3.202, 15.313], [6.637, 9.309, 17.011], [2.096, 9.126, 18.684], [7.366, 2.817, 20.628], [3.862, 5.342, 20.437], [0.365, 5.334, 20.44], [3.86, 1.233, 15.343], [0.364, 2.808, 20.63], [3.862, 6.593, 22.024], [5.609, 0.053, 22.389], [2.111, 9.178, 20.914], [6.989, 2.836, 14.229], [0.362, 8.057, 20.621], [2.115, 5.3, 22.394], [5.614, 3.933, 20.918], [1.838, 4.134, 18.643], [2.2, 1.992, 16.102], [7.474, 2.938, 16.836], [5.612, 9.181, 20.92], [9.116, 3.931, 20.921], [7.303, 4.602, 18.077], [6.931, 6.453, 13.174], [6.984, 7.784, 15.657], [9.776, 9.734, 14.506], [3.021, 6.476, 17.94], [2.11, 2.49, 22.45], [5.559, 4.178, 18.897], [3.862, 2.816, 20.633], [9.155, 4.009, 18.786], [1.553, 1.234, 17.885], [3.807, 8.333, 18.198], [9.504, 0.906, 18.339], [9.111, 0.05, 22.388], [3.863, 8.064, 20.635], [0.362, 0.084, 20.436], [3.975, 2.49, 17.424], [8.724, 9.268, 16.779], [7.361, 5.343, 20.44], [0.018, 2.86, 16.371], [1.058, 6.136, 18.437], [9.112, 2.492, 22.447], [5.61, 5.302, 22.392], [10.03, 6.271, 12.316], [7.362, 1.347, 22.017], [0.045, 2.529, 18.351], [7.361, 8.065, 20.633], [2.111, 0.048, 22.386], [3.861, 1.343, 22.018], [3.908, 4.428, 17.782], [10.342, 7.855, 18.132], [5.477, 8.433, 13.497], [0.075, 5.722, 14.375], [8.441, 0.855, 14.486], [8.12, 8.727, 13.493], [10.08, 7.734, 14.892], [4.895, 6.501, 12.29], [4.234, 9.814, 14.494], [0.42, 10.347, 13.012], [3.224, 0.801, 12.731], [8.176, 7.391, 11.614], [5.662, 8.92, 18.746]]}, "notes_on_the_results": {"known_limit": "Where our DFT code holds a lanthanide's 4f shell in the core, it uses pslibrary's PAW files with an added f projector. That projector was set by agreement with VASP, so a repeat in VASP isn't wholly independent. "}, "run_times": ["melt and quench of 2 cells with the learned potential PET-MAD, 64 runs (154 atoms): 1,906 to 5,126 s each on 4 vCPUs (AMD EPYC, Intel Xeon).", "r²SCAN relaxation in our DFT code, 128 runs (154 atoms): 114 to 823 s each on 16 vCPUs (AMD EPYC, Intel Xeon).", "HSE06 single point in our DFT code, 4 runs (154 atoms): 477 to 564 s each on 16 vCPUs (AMD EPYC)."]}